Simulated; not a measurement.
{"title": "On ScF₃(100) at its fivefold site, one Sc atom takes 1 tfac in exchange for the surface's halide", "sort": "ligand exchange", "process": "A model of a step in thermal atomic layer etching. Materials and reagents are varied systematically, so this pair needn't be a known or workable etch.", "surface": "ScF₃(100) at its fivefold site. The reacting atom is one of the top Sc atoms, chosen for its low coordination. It starts with 5 F as neighbours, of which no F is terminal.", "notation": "Each energy is that of its equation's right side less the left, so it's negative where energy is released. What isn't in square brackets is a gas. tfac is trifluoroacetylacetonate.", "series": [{"series": "On fluorides and fluorinated surfaces, a metal atom takes 1 tfac in exchange for the surface's halide", "what_changes": "the surface", "here": "ScF₃(100) at its fivefold site"}, {"series": "On ScF₃(100) at its fivefold site, one Sc atom takes 1 of an anionic ligand in exchange for the surface's halide", "what_changes": "the ligand", "here": "tfac"}, {"series": "On ScF₃(100) at its fivefold site, one Sc atom takes one tfac after another", "what_changes": "their number", "here": 1}], "method": {"slab": "The slab was cut from the crystal, at r²SCAN+rVV10's lattice, as a stoichiometric and nonpolar one whose ending the learned potential PET-MAD chose. Both its sides were relaxed in r²SCAN+rVV10 before its lowest atoms were held. For this record DFT relaxed all but the 35 held atoms of the slab's 120 (Sc₃₀F₉₀), in a periodic cell of 12.72 by 12.72 Å at 90° (1.62 nm²) that is 32.5 Å high.", "dft": "Plane-wave PAW DFT in our DFT code, with a cutoff of 570 eV (around which the plane waves fade out), the Γ point alone, Gaussian smearing of 0.02 eV and a dipole correction. Each gas is one molecule in a box, at the same cutoff. Structures were converged on r²SCAN+rVV10's own forces, to 0.03 eV/Å unless a doubt says otherwise, by our optimiser, in which a learned potential only chooses the next point. Each energy is then a single point with a search for lower electronic states, magnetic ones included. The values in HSE06-D3(BJ), rev-vdW-DF2, RPBE and ωB97M-V are such single points on r²SCAN+rVV10's structures, and not those methods' own minima or saddles. RPBE has no dispersion term, so can put a state that dispersion binds, as it does a large adsorbed molecule, far too high.", "search": "Each changed surface was searched with the potential PET-MAD-S 1.6, learned from r²SCAN without spin, with D3(BJ) added, in 144 to 528 relaxations from random starts, short hot dynamics, ligands placed anew and hops of anions. Only forms in which every ligand is whole and bonded to the reacting atom, and no other metal atom has moved by over 1.6 Å, were counted. Those counts include a deeper search, from new starts and with more moves of anions, for the surface without its Sc atom and 3 F. The vacancy was also searched without the limit on moves. More starts were then made from these states' forms and their relatives' (with other ligands, or more or fewer, on this slab or a like one), and most were first relaxed and ranked with a second learned potential. Such a start led DFT to the given form of [the surface without its Sc atom and 3 F] and [the surface without its Sc atom and 3 F, with its other metal atoms free to change sites]. This record's counts and times leave out that ranking, and the starts that weren't kept. Molecules' shapes and spins were searched with the learned potential OrbMol-v2. DFT relaxed the lowest one or few of each, and its own lowest is given. A lower form may exist.", "crystal": "The bulk crystal is ScF₃ in the space group Pm-3m, relaxed in r²SCAN+rVV10, with a 5×5×5 mesh of k-points."}, "known_errors": ["This sort missed our check against the temperatures at which chlorosilanes and TiCl₄ begin to etch fluoride powders, which tests only an order. Over 17 cases, the energy of an atom's whole removal from one flat face in r²SCAN+rVV10 put 28 of 38 like pairs (74%) in the measured order, where the mark was 75% and chance gives 50%. Those cases rest on seven slabs, and no other ligand or sort of surface was tested.", "A search with twice the effort and another seed led DFT to a form of one of the changed surfaces over 0.1 eV lower in 11 of 46 repeated cases (by up to 1.33 eV). Those repeats were made without any deeper search. On halides, slabs with 1.5 to 2.1 times the atoms changed 12 cases' energies by 0.076 eV on average (2.1% of their mean size), and by at most 0.22. VASP, on the same structures and where it found the same total moments, changed 26 cases' energies by 0.035 eV on average (1.3% of their mean size), and by at most 0.18. A finer k-mesh changed 24 cases' energies by 0.007 eV on average (0.2% of their mean size), and by at most 0.08.", "With two or more ligands on the atom, one search alone can miss a far lower form. ", "Molecules and crystals passed our check of the changes between like cases, against measured or tabulated enthalpies, which include the vibrations that these energies lack. r²SCAN+rVV10's mean errors, with their shares of the enthalpies' mean size, were 0.17 eV (5%) for 19 sublimations of halides, 0.10 eV (9%) for 13 gaseous dimers and adducts, 0.31 eV (33%) for 9 gas reactions that each exchange two to four F for Cl (half of it from InF₃ alone) and 0.33 eV (35%) for 4 reactions that form gaseous acetylacetonates. In the first two groups its values mostly lie above the enthalpies. On r²SCAN+rVV10's structures the four shares were 4, 8, 50 and 52% in HSE06-D3(BJ); 11, 10, 39 and 46% in rev-vdW-DF2; 43, 42, 41 and 53% in RPBE; 4, 5, 35 and 24% in ωB97M-V.", "Energies are electronic ones, extrapolated to no smearing, with no zero-point, thermal or entropy terms and no spin–orbit coupling. They hold for this slab and coverage, and the slab's size wasn't varied for this case.", "These are differences between minima. No barrier was calculated, nor any decomposition of the ligands, and each gas is the one written molecule, though some would condense or form larger ones."], "doubts": ["Some of these results are doubtful; see the notes after them."], "values": [{"quantity": "energy to take up the last ligand from its acid", "definition": "[the starting surface] + Htfac → [the surface with 1 tfac on its Sc atom and 1 F fewer] + HF", "eV": {"r²SCAN+rVV10": -1.1, "HSE06-D3(BJ)": -0.99, "rev-vdW-DF2": -0.81, "RPBE": 0.16, "ωB97M-V": -1.2}, "agreement": "The 4 methods with dispersion agree on the sign, and span 0.39 eV, or 35% of r²SCAN+rVV10's value. RPBE, without dispersion, has the opposite sign to r²SCAN+rVV10."}, {"quantity": "energy for the atom to leave with its ligands", "definition": "[the surface with 1 tfac on its Sc atom and 1 F fewer] → [the surface without its Sc atom and 3 F] + ScF₂(tfac)", "eV": {"r²SCAN+rVV10": 5.32, "HSE06-D3(BJ)": 5.67, "rev-vdW-DF2": 4.86, "RPBE": 3.84, "ωB97M-V": 5.41}, "agreement": "The 4 methods with dispersion agree on the sign, and span 0.81 eV, or 15% of r²SCAN+rVV10's value. RPBE, without dispersion, has the same sign as r²SCAN+rVV10."}, {"quantity": "energy for the atom to leave as its plain halide", "definition": "[the starting surface] → [the surface without its Sc atom and 3 F] + ScF₃", "eV": {"r²SCAN+rVV10": 5.04, "HSE06-D3(BJ)": 5.53, "rev-vdW-DF2": 4.78, "RPBE": 4.57, "ωB97M-V": 5.09}, "agreement": "The 4 methods with dispersion agree on the sign, and span 0.75 eV, or 15% of r²SCAN+rVV10's value. RPBE, without dispersion, has the same sign as r²SCAN+rVV10."}, {"quantity": "energy of the whole removal from this site", "definition": "[the starting surface] + Htfac → [the surface without its Sc atom and 3 F] + ScF₂(tfac) + HF", "eV": {"r²SCAN+rVV10": 4.22, "HSE06-D3(BJ)": 4.68, "rev-vdW-DF2": 4.05, "RPBE": 3.99, "ωB97M-V": 4.21}, "agreement": "The 4 methods with dispersion agree on the sign, and span 0.63 eV, or 15% of r²SCAN+rVV10's value. RPBE, without dispersion, has the same sign as r²SCAN+rVV10."}, {"quantity": "energy of the vacancy's healing", "definition": "[the surface without its Sc atom and 3 F] → [the surface without its Sc atom and 3 F, with its other metal atoms free to change sites]", "eV": {"r²SCAN+rVV10": -0.47, "HSE06-D3(BJ)": -0.46, "rev-vdW-DF2": -0.44, "ωB97M-V": -0.5}}, {"quantity": "energy of the whole removal from the bulk crystal", "definition": "[one Sc atom's share of the bulk crystal] + Htfac → ScF₂(tfac) + HF", "eV": {"r²SCAN+rVV10": 2.94, "HSE06-D3(BJ)": 2.85, "rev-vdW-DF2": 2.54, "RPBE": 1.9, "ωB97M-V": 2.91}, "agreement": "The 4 methods with dispersion agree on the sign, and span 0.40 eV, or 14% of r²SCAN+rVV10's value. RPBE, without dispersion, has the same sign as r²SCAN+rVV10."}], "notes": ["The energies of leaving and removal are to the vacancy at the atom's own site. Adding the energy of healing gives them once its neighbours have moved. The healed form includes a wider rearrangement of the slab."], "states": {"about": "All of these are r²SCAN+rVV10's, unless a key names another method. An atom's number is its place in the cell, and a bonded neighbour is any atom within about 1.3 times the sum of the covalent radii. A slab's gap and edges are those of the whole thin slab at its k-points, surface states and underside included, so they aren't the material's own. Where a molecule has no bound empty level, its LUMO is a state of its box. The dipole is the whole cell's, and is positive where its positive end is on top. Numbers differ from state to state. Positions are those of the reacting atom, its ligands and their bonded neighbours, or of the atoms around a vacancy, with the vacuum along +z.", "each": [{"state": "the starting surface", "formula": "Sc₃₀F₉₀", "bonded_neighbours_Å": {"Sc23": "F70 1.92, F97 1.98, F98 1.99, F99 1.99, F92 1.99"}, "bonds_that_tie_it_to_the_surface_Å": {"Sc23": [1.92, 1.98, 1.99, 1.99, 1.99]}, "bader_charges_e": {"Sc23": 2.27}, "gap_eV": {"r²SCAN+rVV10": 5.96, "HSE06-D3(BJ)": 7.66}, "band_edges_from_the_vacuum_eV": {"r²SCAN+rVV10": {"highest_filled": -10.08, "lowest_empty": -4.12}, "HSE06-D3(BJ)": {"highest_filled": -11.18, "lowest_empty": -3.52}}, "dipole_e_Å": 0.01, "positions_Å": "Sc23 8.91 1.27 15.91; F70 8.82 1.41 13.99; F92 10.78 0.63 16.08; F97 9.55 3.12 16.28; F98 7.06 1.87 16.30; F99 8.31 -0.61 16.11"}, {"state": "the surface with 1 tfac on its Sc atom and 1 F fewer", "formula": "Sc₃₀C₅H₄O₂F₉₂", "other_starts_relaxed_by_dft_lie_higher_by_eV": [0.0, 0.02, 0.22], "bonded_neighbours_Å": {"Sc23": "F70 2.00, F92 2.00, F97 2.03, F98 2.03, F99 2.05, O129 2.06"}, "bonds_that_tie_it_to_the_surface_Å": {"Sc23": [2.0, 2.0, 2.03, 2.03, 2.05]}, "ligands'_bonds_to_metal_atoms_Å": ["tfac: O120–Sc24 2.01, F124–Sc27 2.31, O129–Sc23 2.06"], "rise_from_its_starting_place_Å": 0.08, "bader_charges_e": {"Sc23": 2.27, "O120": -1.24, "O129": -1.25, "sum over the ligands": -0.65}, "gap_eV": {"r²SCAN+rVV10": 3.42, "HSE06-D3(BJ)": 4.28}, "band_edges_from_the_vacuum_eV": {"r²SCAN+rVV10": {"highest_filled": -7.25, "lowest_empty": -3.83}, "HSE06-D3(BJ)": {"highest_filled": -7.75, "lowest_empty": -3.47}}, "dipole_e_Å": 0.92, "positions_Å": "Sc23 8.91 1.19 15.98; Sc24 7.66 -2.53 16.13; Sc27 3.83 -1.27 15.93; F70 8.92 1.47 14.00; F92 10.82 0.57 16.00; F97 9.54 3.11 16.21; F98 7.00 1.88 16.03; F99 8.33 -0.73 15.55; O120 7.37 -1.81 17.99; C121 6.60 -1.15 18.75; C122 5.28 -1.87 19.09; F123 4.80 -1.60 20.29; F124 4.28 -1.43 18.19; F125 5.36 -3.18 18.92; C126 6.78 0.10 19.28; C127 7.84 1.00 18.93; C128 7.99 2.26 19.71; O129 8.62 0.77 17.97; H130 6.04 0.46 19.98; H131 7.02 2.76 19.78; H132 8.73 2.91 19.26; H133 8.30 2.01 20.73"}, {"state": "Htfac", "formula": "C₅H₅O₂F₃", "bonded_neighbours_Å": {"H1": "O11 1.02"}, "bader_charges_e": {"H1": 0.65, "O11": -1.19}}, {"state": "HF", "formula": "HF", "bonded_neighbours_Å": {"H1": "F2 0.92"}, "bader_charges_e": {"H1": 0.72, "F2": -0.72}}, {"state": "the surface without its Sc atom and 3 F", "formula": "Sc₂₉F₈₇", "other_starts_relaxed_by_dft_lie_higher_by_eV": [0.4, 0.5, 0.62, 0.79], "bonded_neighbours_Å": {"Sc13": "F39 1.91, F69 2.00, F68 2.00, F70 2.00, F61 2.01", "Sc25": "F100 1.99, F109 2.03, F77 2.04, F90 2.04, F99 2.08, F101 2.21", "Sc23": "F97 2.00, F108 2.01, F95 2.02, F71 2.03, F92 2.11, F96 2.16", "Sc24": "F74 1.98, F98 2.00, F94 2.00, F108 2.13, F97 2.13, F99 2.14", "Sc28": "F86 2.00, F105 2.01, F106 2.03, F89 2.04, F109 2.11, F100 2.14", "F95": "Sc23 2.02, Sc22 2.11", "F90": "Sc25 2.04, Sc29 2.09"}, "gap_eV": {"r²SCAN+rVV10": 5.6, "HSE06-D3(BJ)": 7.32}, "dipole_e_Å": 0.18, "positions_Å": "Sc13 8.92 1.25 11.89; Sc23 7.74 -3.77 15.88; Sc24 6.18 -6.68 15.83; Sc25 3.96 2.60 15.89; Sc28 1.01 4.07 15.81; F90 2.55 1.25 15.30; F95 9.05 -5.18 15.27"}, {"state": "ScF₂(tfac)", "formula": "ScC₅H₄O₂F₅", "bonded_neighbours_Å": {"Sc1": "F3 1.84, F2 1.84, O13 2.05, O4 2.06"}, "bader_charges_e": {"Sc1": 2.14, "F2": -0.72, "F3": -0.72, "O4": -1.23, "O13": -1.25}, "homo_lumo_gap_eV": {"r²SCAN+rVV10": 3.6, "HSE06-D3(BJ)": 4.44}, "positions_Å": "Sc1 8.12 10.78 11.17; F2 6.43 10.90 11.89; F3 9.42 11.89 11.88; O4 8.76 8.85 10.92; C5 8.97 8.20 9.85; C6 9.45 6.77 10.09; F7 8.54 6.09 10.80; F8 9.67 6.09 8.96; F9 10.59 6.78 10.79; C10 8.82 8.65 8.55; C11 8.38 9.96 8.24; C12 8.23 10.38 6.82; O13 8.10 10.83 9.12; H14 9.04 7.98 7.74; H15 7.20 10.70 6.65; H16 8.49 9.60 6.11; H17 8.87 11.26 6.64"}, {"state": "ScF₃", "formula": "ScF₃", "bonded_neighbours_Å": {"Sc1": "F3 1.84, F4 1.84, F2 1.84"}, "bader_charges_e": {"Sc1": 2.16, "F4": -0.72}}, {"state": "the surface without its Sc atom and 3 F, with its other metal atoms free to change sites", "formula": "Sc₂₉F₈₇", "other_starts_relaxed_by_dft_lie_higher_by_eV": [0.77, 0.79, 0.99, 1.0, 1.0, 1.1, 1.26], "bonded_neighbours_Å": {"Sc29": "F69 1.92, F96 1.96, F97 2.02, F91 2.02, F95 2.12", "F95": "Sc22 2.11, Sc29 2.12", "F69": "Sc29 1.92, Sc13 2.10", "F97": "Sc29 2.02, Sc23 2.17", "F96": "Sc29 1.96, Sc25 2.12", "F91": "Sc29 2.02, Sc26 2.12", "Sc26": "F81 1.95, F103 2.03, F104 2.04, F98 2.08, F109 2.09, F91 2.12", "Sc21": "F63 1.96, F105 2.04, F93 2.07, F107 2.10, F108 2.10, F92 2.10"}, "gap_eV": {"r²SCAN+rVV10": 5.53, "HSE06-D3(BJ)": 7.13}, "dipole_e_Å": 1.14}]}, "notes_on_the_results": {"doubts": ["In the surface without its Sc atom and 3 F, 3 atoms that lay over 6 Å from the site have moved by over 0.9 Å, so its energy includes a wider rearrangement, and may depend on the cell.", "Against the bulk crystal the vacancy costs 1.28 eV in r²SCAN+rVV10 but 1.83 in HSE06-D3(BJ), so its form may be peculiar to the former."]}, "run_times": ["r²SCAN+rVV10 relaxation in our DFT code, with the learned potential PET-MAD choosing the steps, 19 runs (116 to 133 atoms): 44 to 243 s each on 16 vCPUs (AMD EPYC, AMD EPYC 9755, Intel Xeon).", "r²SCAN+rVV10 single point in our DFT code, with a search for lower electronic states, 19 runs (116 to 133 atoms): 87 to 799 s each on 16 vCPUs (AMD EPYC, AMD EPYC 9755, Intel Xeon).", "search for low forms with the learned potential PET-MAD and D3(BJ), 3 runs (116 to 133 atoms): 1,313 to 2,608 s each on 16 vCPUs (AMD EPYC, Intel Xeon).", "search for low forms with the learned potential PET-MAD and D3(BJ), 3 runs (116 to 120 atoms): 1,536 to 3,007 s each on 32 vCPUs (AMD EPYC).", "rev-vdW-DF2 single point in our DFT code, with a search for lower electronic states, 4 runs (116 to 133 atoms): 55 to 138 s each on 16 vCPUs (AMD EPYC, AMD EPYC 9755, Intel Xeon 6975P-C).", "RPBE single point in our DFT code, with a search for lower electronic states, 4 runs (116 to 133 atoms): 38 to 108 s each on 16 vCPUs (AMD EPYC, AMD EPYC 9755).", "HSE06-D3(BJ) single point in our DFT code, with a search for lower electronic states, 3 runs (116 to 120 atoms): 18 to 24 s each on one H100.", "ωB97M-V single point in our DFT code, with a search for lower electronic states (120 atoms): 54 s on one H200.", "HSE06-D3(BJ) single point in our DFT code, with a search for lower electronic states (133 atoms): 908 s on 16 vCPUs (Intel Xeon 6975P-C).", "a run of our DFT code that needed more memory (133 atoms): 1,367 s on 16 vCPUs (Intel Xeon).", "ωB97M-V single point in our DFT code, with a search for lower electronic states, 3 runs (116 to 133 atoms): 52 to 58 s each on one H100.", "search for a molecule's low forms with the learned potential OrbMol-v2, 4 runs (2 to 17 atoms): 13 to 101 s each on 8 vCPUs (AMD EPYC).", "r²SCAN+rVV10 relaxation of a molecule in our DFT code, with the learned potential OrbMol-v2 choosing the steps, 4 runs (2 to 17 atoms): 12 to 47 s each on 16 vCPUs (AMD EPYC).", "r²SCAN+rVV10 single point of a molecule in our DFT code, with a search for lower electronic states, 2 runs (15 to 17 atoms): 43 to 70 s each on 16 vCPUs (AMD EPYC).", "rev-vdW-DF2 single point of a molecule in our DFT code, with a search for lower electronic states, 2 runs (15 to 17 atoms): 20 to 46 s each on 16 vCPUs (AMD EPYC, Intel Xeon).", "RPBE single point of a molecule in our DFT code, with a search for lower electronic states, 2 runs (15 to 17 atoms): 10 to 15 s each on 16 vCPUs (AMD EPYC).", "HSE06-D3(BJ) single point of a molecule in our DFT code, with a search for lower electronic states (15 atoms): 19 s on one H200.", "ωB97M-V single point of a molecule in our DFT code, with a search for lower electronic states (15 atoms): 22 s on one H200.", "r²SCAN+rVV10 single point of a molecule in our DFT code, with a search for lower electronic states, 2 runs (2 to 4 atoms): 32 to 37 s each on 8 vCPUs (AMD EPYC).", "rev-vdW-DF2 single point of a molecule in our DFT code, with a search for lower electronic states, 2 runs (2 to 4 atoms): 18 to 20 s each on 8 vCPUs (AMD EPYC).", "RPBE single point of a molecule in our DFT code, with a search for lower electronic states, 2 runs (2 to 4 atoms): 9 s each on 8 vCPUs (AMD EPYC).", "HSE06-D3(BJ) single point of a molecule in our DFT code, with a search for lower electronic states, 2 runs (2 to 4 atoms): 19 to 24 s each on 8 vCPUs (AMD EPYC).", "ωB97M-V single point of a molecule in our DFT code, with a search for lower electronic states, 2 runs (2 to 4 atoms): 60 to 66 s each on 8 vCPUs (AMD EPYC).", "HSE06-D3(BJ) single point of a molecule in our DFT code, with a search for lower electronic states (17 atoms): 85 s on 16 vCPUs (Intel Xeon).", "ωB97M-V single point of a molecule in our DFT code, with a search for lower electronic states (17 atoms): 372 s on 16 vCPUs (Intel Xeon).", "r²SCAN+rVV10 single point of the bulk crystal in our DFT code, with a search for lower electronic states (4 atoms): 5 s on 16 vCPUs (AMD EPYC).", "rev-vdW-DF2 single point of the bulk crystal in our DFT code, with a search for lower electronic states (4 atoms): 4 s on 16 vCPUs (AMD EPYC).", "RPBE single point of the bulk crystal in our DFT code, with a search for lower electronic states (4 atoms): 5 s on 16 vCPUs (AMD EPYC).", "HSE06-D3(BJ) single point of the bulk crystal in our DFT code, with a search for lower electronic states (4 atoms): 13 s on one H200.", "ωB97M-V single point of the bulk crystal in our DFT code, with a search for lower electronic states (4 atoms): 16 s on one H200."]}